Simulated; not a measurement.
{"property": "capture of carriers at a defect's level", "host": "zinc-blende InP", "formula": "InP", "space_group": "F-43m", "defect": "In on a site of P", "symbol": "In_P", "level": "(-1/-2)", "series": ["Capture at the levels of In_P in zinc-blende InP", "Capture at the (-1/-2) level of In_P in zinc-blende InP, alone and with a neighbouring defect", "Capture at the (-1/-2) level of defects on a site of P in zinc-blende InP", "Capture at the (-1/-2) level of In on an anion's site, in several hosts"], "method": "Every value is calculated by DFT, and not measured, in our plane-wave PAW DFT code. Each is under its method's name: the screened hybrid HSE06; DD-r²SCAN, which is r²SCAN with a share of 1/ε∞ = 0.103 of unscreened exact exchange; the middle-range hybrid HISS; or plain r²SCAN, whose gap is too narrow. The cell has 216 sites, on r²SCAN's lattice, with one mean-value k-point and smooth cutoffs centred on 300 eV (HSE06 and HISS) and 360 eV (DD-r²SCAN and r²SCAN). Each charge's start came from a search of many sites, shapes and spins in r²SCAN and HSE06. HSE06 relaxed those starts. To find two states that a downhill path joins, one charge's structure is then given the other charge and relaxed. Each method relaxed both states at those spins, and followed each along the line through the minima, with closed shells kept unpolarised. Lower electronic states were searched for at both minima's structures, and not at the other points. The points take a looser SCF tolerance than the default, which moved a test's energy by under 0.2 meV. Where the carrier leaves its orbital on the defect, the difference of the two curves is extended as a straight line. Levels have Kumagai and Oba's correction (Phys. Rev. B 89, 195205), and count from that method's own band edges. The ions beyond the cell are added, as a second vibration that a point charge displaces, to the relaxation energies, Huang–Rhys factors, light, barriers and cross-sections. Cross-sections follow Alkauskas, Yan and Van de Walle (Phys. Rev. B 90, 075202), on each method's anharmonic curves. All take HSE06's electron–phonon coupling with the bands within 26 meV of the edge, uncorrected for the cell's charge, and a point charge's Sommerfeld factor at HSE06's harmonic mean mass. That analysis is by our own code. There is no spin–orbit coupling, dispersion term, vibrational entropy or narrowing of the gap by vibrations.", "lab_check": {"result": "This kind missed most of the marks that were set before it was compared with measurements. Only its levels passed. The figures are HSE06's, mostly for Si, Ge and GaN, and no gate oxide or silicon nitride was checked.", "levels": "Passed in HSE06 and DD-r²SCAN, and missed in the other two. 55 of 57 were found, and missed by 0.13 eV on average (10% of the gap), and by up to 0.67. DD-r²SCAN's missed by 0.13, HISS's by 0.18 and r²SCAN's by 0.28. Differences within a host missed by 0.14 eV, which is 90% of their mean size, though those over 0.2 eV had the right sign in 93% of pairs. The only three in oxides (Ga₂O₃ and ZnO) were all about 0.4 eV too shallow (34 to 71% of their depth). HSE06's gaps of GaN and AlN are 8% too narrow, and the other hybrids' 5 to 16% too wide. Oxides' gaps may be further off.", "relaxation_energies": "Missed. 20 were too large by 0.17 eV on average (53% of the measured mean), as an offset and not a factor, and the other hybrids' were larger still. In GaN about 0.07 eV of that comes from how the measured ones are defined. Changes within a host were good to 28%, and those over 0.1 eV had the right sign in 96% of pairs. Ten phonon energies were 37% too low, largely as they leave out the ions beyond the cell.", "light": "Missed. All 16 energies were too low, by 0.45 eV on average (17%; DD-r²SCAN's missed by 12% and HISS's by 11%) and by up to 1.3 in ZnO, though changes over 0.2 eV within a host all had the right sign. Ten widths in GaN were within 11% on average, but their order was unreliable.", "cross_sections": "Missed badly. 30 of 44 got a value. The 16 that release under three times their relaxation energy were off by a median factor of 10, and by up to 10⁵. The other 14 were off by a median factor of about 6,000, and by up to 10¹⁰ or more, nearly all too low, as were all 7 at attractive centres.", "barriers": "Missed. The cross-sections' own had a value for only 11, which missed by 0.02 eV on average, or as much as their size. Of the 16 classical barriers on the curves, 8 were under 0.1 eV, and the rest were 0.12 to 2.3 eV. So a high barrier or a small cross-section here doesn't show that the real capture is slow."}, "known_error": "A random sample, of 69 levels of 25 defects, was repeated in HSE06 in a cell about twice as large, at one k-point. In gaps over 2 eV the levels moved by 0.3% of the gap on average, the relaxation energies by 1.5% of their mean and the barriers by 5% of theirs. In narrower gaps those were 1.3%, 7% and 27%, the last mostly in a few cases. Cross-sections typically moved under twofold, but at worst by over 10⁵ (in Ge). By the later, fuller set of those repeats, about one in nine distances between the minima, and one in seven Huang–Rhys factors, moved by 10% or more. Searching 26 crossings in all coordinates changed their barriers by about 20% of their mean, and lowered 5 by over 0.1 eV. In a small cell, VASP's HSE06 repeated 172 sums of the two relaxation energies to 0.3% of their mean in the wider gaps, and to 0.5% in the narrower. In one more it ended in another electronic state, and was 55% higher. A barrier that rests on an extended curve is rough. Searching 47 defects again, with three times the random moves, found a state that was over 0.1 eV lower at 5 of their 154 stable charges (3%), all in oxides.", "definitions": "Q is the mass-weighted distance along the straight line from the higher charge's minimum (x = 0) to the lower's (x = 1). A charge's relaxation energy is its energy at the other's structure above its own minimum. Its phonon energy is from the cell's curvature along Q about that minimum, and its Huang–Rhys factor counts the phonons in its relaxation. A barrier on the curves is the least classical energy at which the two states meet, with the carrier at its band's edge. Tunnelling or a crossing off the line can make a real activation energy far lower, and a repulsive centre's field adds to it. Marcus's is (released − λ)²/4λ, for the mean relaxation energy λ, where the two are within twofold. A capture is inverted if it releases more than the final charge's relaxation energy. Light's energies are vertical ones, between the level and that band's edge. They're given where they lie in the gap and both charges keep the carrier on the defect, and don't show that it glows. A width is at half height, for a Gaussian. It takes one vibration along the line for all those in the cell, and so is narrower than they would give wherever soft and stiff ones both take part. A cross-section is for direct capture by many phonons alone, into one final structure, and is the coefficient over √(3kT/m), with the density-of-states mass. It leaves out capture through excited or hydrogen-like states, other vibrations, Auger capture and light, so a real one can be far larger. The carrier is taken to be in its band, though many oxides trap holes by themselves. A host's atom between the sites, with an empty site beside it, has sometimes just swung aside by about 1 Å, with its bonds whole. A small v is a vacancy.", "notes_with_values_in_HSE06_unless_they_name_another_method": ["Some of these results are doubtful; see the notes after them."], "band_gap_eV": {"HSE06": 1.35, "DD-r²SCAN": 1.48, "HISS": 1.73, "r²SCAN": 1.03}, "level_above_valence_band_eV": {"HSE06": 1.29, "DD-r²SCAN": 1.32, "HISS": 1.47, "r²SCAN": 1.07}, "distance_between_the_minima_u½Å": {"HSE06": 3.09, "DD-r²SCAN": 3.09, "HISS": 2.89, "r²SCAN": 3.22}, "longest_move_of_an_atom_Å": {"HSE06": 0.11, "DD-r²SCAN": 0.12, "HISS": 0.11, "r²SCAN": 0.13}, "part_of_each_relaxation_energy_from_ions_beyond_the_cell_eV": 0.03, "states": [{"charge": -1, "net_spin_μB": 1, "structure_in_HSE06": "One In lies on a 4-fold site of P, with 4 In at 2.67 to 2.81 Å.", "relaxation_energy_eV": {"HSE06": 0.24, "DD-r²SCAN": 0.23, "HISS": 0.26, "r²SCAN": 0.2}, "phonon_energy_meV": {"HSE06": 13, "DD-r²SCAN": 13, "HISS": 15, "r²SCAN": 12}, "Huang_Rhys_factor": {"HSE06": 16.0, "DD-r²SCAN": 16.0, "HISS": 16.0, "r²SCAN": 16.0}}, {"charge": -2, "net_spin_μB": 0, "structure_in_HSE06": "One In lies on a 4-fold site of P, with 4 In at 2.64 to 2.65 Å.", "relaxation_energy_eV": {"HSE06": 0.26, "DD-r²SCAN": 0.25, "HISS": 0.29, "r²SCAN": 0.21}, "phonon_energy_meV": {"HSE06": 15, "DD-r²SCAN": 14, "HISS": 17, "r²SCAN": 12}, "Huang_Rhys_factor": {"HSE06": 16.0, "DD-r²SCAN": 16.0, "HISS": 16.0, "r²SCAN": 16.0}}], "electron_capture": {"reaction": "In_P(-1) + e⁻ → In_P(-2)", "centre": "repulsive", "energy_released_eV": {"HSE06": 0.06, "DD-r²SCAN": 0.16, "HISS": 0.26, "r²SCAN": -0.04}, "barrier_on_the_curves_eV": {"HSE06": 0.04, "DD-r²SCAN": 0.01, "HISS": 0.0, "r²SCAN": 0.08}, "Marcus's_barrier_eV": {"HSE06": 0.04, "DD-r²SCAN": 0.01, "HISS": 0.0, "r²SCAN": 0.08}, "absorbed_light_that_frees_the_carrier_eV": {"HSE06": 0.3, "DD-r²SCAN": 0.39, "HISS": 0.52, "r²SCAN": 0.16}, "doubts_on_the_cross_section": "With the coupling at In_P(-1) instead, HSE06 gives 1.7e-16 cm².", "direct_multiphonon_cross_section_at_300_K_cm²": {"HSE06": 2.6e-19, "DD-r²SCAN": 1.4e-18, "HISS": 2e-18, "r²SCAN": 3.1e-20}, "its_range_among_the_hybrids_in_decades": 0.9, "in_HSE06": {"coupling_eV_per_u½Å": 0.0006, "coupling_taken_at": "In_P(-2)", "Sommerfeld_factor_at_300_K": 0.18, "coefficient_at_300_K_cm³_per_s": 1.1e-11, "cross_section_cm²": {"150 K": 7.9e-20, "450 K": 3.8e-19}, "its_activation_energy_near_300_K_eV": 0.03}}, "hole_capture": {"reaction": "In_P(-2) + h⁺ → In_P(-1)", "centre": "attractive", "energy_released_eV": {"HSE06": 1.29, "DD-r²SCAN": 1.32, "HISS": 1.47, "r²SCAN": 1.07}, "barrier_rests_on_an_extended_curve_in": "HSE06, DD-r²SCAN, HISS and r²SCAN", "barrier_on_the_curves_eV": {"HSE06": 1.61, "DD-r²SCAN": 2.28, "HISS": 1.98, "r²SCAN": 1.07}, "Marcus's_barrier_eV": {"HSE06": 1.11, "DD-r²SCAN": 1.22, "HISS": 1.29, "r²SCAN": 0.89}, "emitted_light_eV": {"HSE06": 1.05, "DD-r²SCAN": 1.09, "HISS": 1.21, "r²SCAN": 0.87}, "its_width_at_0_K_eV": {"HSE06": 0.14, "DD-r²SCAN": 0.13, "HISS": 0.16, "r²SCAN": 0.13}, "doubts_on_the_cross_section": "In HSE06 the capture releases over three times its relaxation energy, where one vibration gives far too little, and other routes usually take over. An attractive centre often captures much faster through its hydrogen-like states.", "direct_multiphonon_cross_section_at_300_K_cm²": {"HSE06": "under 1e-24", "DD-r²SCAN": "under 1e-24", "HISS": "under 1e-24", "r²SCAN": "under 1e-24"}, "in_HSE06": {"coupling_eV_per_u½Å": 0.0092, "coupling_taken_at": "In_P(-1)", "Sommerfeld_factor_at_300_K": 11.0}}, "agreement_between_methods": {"the_level_lies": {"in the gap's upper half": "HSE06, DD-r²SCAN and HISS", "outside the gap": "r²SCAN"}, "the_lower_barrier_on_the_curves_is": {"the electron's": "HSE06, DD-r²SCAN, HISS and r²SCAN"}, "the_electron's_capture_is": {"not inverted": "HSE06, DD-r²SCAN, HISS and r²SCAN"}, "the_hole's_capture_is": {"inverted": "HSE06, DD-r²SCAN, HISS and r²SCAN"}, "range_of_λ_among_the_hybrids_as_percent_of_its_mean": 14}, "atoms_in_HSE06": {"orbital_that_takes_the_carrier": "By Löwdin's projections at x = 0.5 and one k-point, which can make like atoms differ, it has 27% on In1 (mostly p), 21% on In5 (mostly p) and 5% on P1 (mostly p), and 5% on the half of the atoms that is furthest from the defect.", "bonds_and_near_distances_that_change_most_Å_from_-1_to_-2": ["In5–In1 2.808 → 2.644", "P4–In5 2.539 → 2.586", "In6–P1 2.554 → 2.519", "In7–P2 2.554 → 2.519", "In4–In1 2.676 → 2.645", "In4–P3 2.553 → 2.584"], "columns": "atom | place at x = 0, in Å from the defect's middle | move to x = 1, in Å | moments at x = 0 and 1, in μB | Bader charges likewise", "nearest_atoms": ["In1 | 0.00 0.00 0.00 | 0.02 0.04 -0.04 | 0.26 0.00 | -0.12 -0.15", "In2 | 1.61 -1.50 1.50 | -0.06 0.02 -0.02 | 0.01 0.00 | 0.65 0.64", "In3 | -1.47 1.67 1.49 | -0.03 -0.11 0.01 | 0.04 0.00 | 0.66 0.64", "In4 | -1.47 -1.49 -1.67 | -0.03 -0.01 0.11 | 0.04 0.00 | 0.66 0.64", "In5 | 1.58 1.64 -1.65 | -0.01 -0.08 0.08 | 0.23 0.00 | 0.75 0.64", "P1 | 3.00 3.01 -0.02 | 0.04 0.04 -0.04 | 0.06 0.00 | -0.97 -0.99", "P2 | 3.00 0.02 -3.02 | 0.04 0.04 -0.04 | 0.06 0.00 | -0.97 -0.99", "P3 | 0.03 -3.01 -3.08 | -0.02 0.03 0.03 | 0.00 0.00 | -0.98 -0.99", "P4 | -0.01 3.04 -3.04 | 0.06 0.00 0.00 | 0.04 0.00 | -0.98 -0.98", "In6 | 4.47 4.48 -1.50 | 0.03 0.02 -0.01 | 0.02 0.00 | 0.98 0.97", "In7 | 4.47 1.50 -4.48 | 0.02 0.01 -0.02 | 0.02 0.00 | 0.98 0.97"]}, "curves_in_HSE06": {"columns": "x | Q in u½Å | the cell's energy in eV above its own minimum, of In_P(-1) | of In_P(-2). Brackets mark a point that the curve leaves out, as one charge's electrons are changing their state there or before it, and a dash one that wasn't obtained.", "points": ["-3.92 | -12.09 | 2.395 | –", "-2.79 | -8.62 | 1.379 | (2.403)", "-1.78 | -5.49 | 0.585 | (1.536)", "-0.83 | -2.57 | 0.133 | 0.724", "0.00 | 0.00 | 0.000 | 0.229", "0.25 | 0.77 | 0.013 | 0.131", "0.50 | 1.54 | 0.051 | 0.060", "0.75 | 2.32 | 0.116 | 0.015", "1.00 | 3.09 | 0.208 | 0.000", "1.76 | 5.44 | (0.439) | 0.153", "2.49 | 7.69 | – | 0.625", "3.18 | 9.81 | – | 1.429", "3.85 | 11.90 | – | 2.637"]}, "host_crystal": {"primitive_cell_Å": ["2.9534 -2.9534 0.0000", "-2.9534 0.0000 -2.9533", "2.9534 2.9534 0.0000"], "supercell_matrix": [[-3, -6, -3], [-3, 0, 3], [-3, 0, -3]], "nearest_image_Å": 17.7, "means_over_directions_in_r²SCAN": {"optical_permittivity": 9.74, "static_permittivity": 12.7, "mean_longitudinal_optical_phonon_meV": 42}, "masses_of_one_band_and_valley_in_HSE06": {"electron": {"density_of_states": 0.081, "harmonic_mean": 0.081}, "hole": {"density_of_states": 0.68, "harmonic_mean": 0.17}}}, "notes_on_the_results": {"notes_with_values_in_HSE06_unless_they_name_another_method": ["In r²SCAN the level lies outside the gap, so one of the two charges would give up its carrier to a band.", "In this host bonds that should be equal can come out slightly unequal. "]}, "run_times": ["HSE06 relaxation and search for lower electronic states in our DFT code, 3 runs (216 atoms): 25 to 44 s each on one H100.", "HSE06 in our DFT code: both charges' relaxations, the points of both curves, and the searches for lower electronic states (216 atoms): 471 s on one H100.", "HSE06 relaxation of the perfect supercell, and band edges in the primitive cell, in our DFT code (216 atoms): 16 s on one H200.", "HSE06 electron–phonon couplings with the band edges in our DFT code (216 atoms): 217 s on one H100.", "DD-r²SCAN in our DFT code: both charges' relaxations, the points of both curves, and the searches for lower electronic states (216 atoms): 585 s on one H100.", "DD-r²SCAN relaxation of the perfect supercell, and band edges in the primitive cell, in our DFT code (216 atoms): 21 s on one H200.", "HISS in our DFT code: both charges' relaxations, the points of both curves, and the searches for lower electronic states (216 atoms): 415 s on one H100.", "HISS relaxation of the perfect supercell, and band edges in the primitive cell, in our DFT code (216 atoms): 27 s on one H200.", "r²SCAN in our DFT code: both charges' relaxations, the points of both curves, and the searches for lower electronic states (216 atoms): 2,871 s on 32 vCPUs (AMD EPYC 9755).", "r²SCAN relaxation of the perfect supercell, and band edges in the primitive cell, in our DFT code (216 atoms): 27 s on 32 vCPUs (AMD EPYC)."]}